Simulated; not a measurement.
{"formula": "Y8C3NSe4", "space_group": "R-3m", "property": "relaxed structure and formation energy", "method": {"name": "r²SCAN", "program": "dft", "known_error": "On compounds other than oxides and halides in our tests, it missed measured formation enthalpies by 0.06 eV per atom and volumes by 1.6% on average. Its competing phases and elements may have used any of our builds. Put on one zero, their energies agreed within 0.13 meV per atom in nine of ten, but about one magnetic run in fifty ended in another state."}, "notes": ["A learned potential took the relaxation's first steps, and DFT finished it. No distortion of lower symmetry was looked for, except any that an order of spins or orbitals brings, so the crystal may be unstable against one.", "The hull is built from a list of measured and predicted phases of these elements, in the same method. Most of those were relaxed by a learned potential and then loosely by DFT, which in a few left the potential's cell as it was.", "In our tests the cohesive energies of 22 transition metals missed by 0.4 eV per atom on average, and a compound carries its elements' errors in proportion.", "The states at the Fermi level are averaged over about 0.1 eV.", "A label such as Y1 counts that element's sites, in the structure's order.", "Our list of phases has no other structure of this formula, so none was compared."], "structure": {"cell": {"a": 7.491, "c": 19.578}, "sites": [["Y", "6c", 0, 0, 0.2352], ["Y", "18h", 0.166, 0.834, 0.0992], ["C", "9d", 0.5, 0, 0.5], ["N", "3b", 0, 0, 0.5], ["Se", "3a", 0, 0, 0], ["Se", "9e", 0.5, 0, 0]], "relaxed_in": "r²SCAN", "before_relaxation": {"source": "a calculated one from the Alexandria database", "space_group": "R-3m", "cell": {"a": 7.501, "c": 19.693}, "sites": [["Y", "6c", 0, 0, 0.235], ["Y", "18h", 0.166, 0.834, 0.0994], ["C", "9d", 0.5, 0, 0.5], ["N", "3b", 0, 0, 0.5], ["Se", "3a", 0, 0, 0], ["Se", "9e", 0.5, 0, 0]]}}, "values": {"formation_energy_eV_per_atom": -1.565, "energy_above_hull_meV_per_atom": 4, "cohesive_energy_eV_per_atom": 5.98, "band_gap_eV": 0.0, "states_at_fermi_level_per_eV_per_atom": 0.15, "unenhanced_sommerfeld_coefficient_mJ_per_K2_per_mol_of_atoms": 0.37, "density_g_per_cm3": 5.64, "volume_Å3_per_atom": 19.82, "magnetic_order": "none", "dimensions_of_bonding": 3, "is_polar": false, "nearest_neighbours_Å": {"Y–C": 2.53, "Y–N": 2.54, "Y–Se": 2.89}, "neighbours": {"Y1": "3 C at 2.54 Å, 3 Se at 2.89 Å and 3 Y at 3.42 Å [YC₃Se₃ octahedron, angles 81 to 95°]", "Y2": "2 C at 2.53 Å, 1 N at 2.54 Å, 3 Se (1 at 2.90 and 2 at 2.91 Å) and 3 Y at 3.42 Å [YC₂NSe₃ octahedron, angles 80 to 95°]", "C": "6 Y (4 at 2.53 and 2 at 2.54 Å)", "N": "6 Y at 2.54 Å", "Se1": "6 Y at 2.90 Å", "Se2": "6 Y (2 at 2.89 and 4 at 2.91 Å)"}, "lowest_mixture_of_other_formulas": [{"formula": "Y2CSe", "space_group": "R-3m", "share_of_atoms": 0.5, "formation_energy_eV_per_atom": -1.41, "structure_is_from": "Alexandria"}, {"formula": "Y3CSe2", "space_group": "Fddd", "share_of_atoms": 0.375, "formation_energy_eV_per_atom": -1.649, "structure_is_by_analogy": true}, {"formula": "YN", "space_group": "Fm-3m", "share_of_atoms": 0.125, "formation_energy_eV_per_atom": -1.959, "structure_is_from": "the Materials Project"}], "energy_above_that_mixture_meV_per_atom": 4}, "notes_on_the_results": {"notes": ["Through its 3 C and 3 Se, Y1 shares edges with 12 Y, and corners with 6 Y (Y–C/Se–Y 180°). Through its 2 C, 1 N and 3 Se, Y2 shares edges with 12 Y, and corners with 6 Y (Y–C/N/Se–Y 180°).", "The formation energy is relative to hcp Y (ferromagnetic in r²SCAN, unlike the real metal; the moments lower that metal by about 40 meV per Y atom), graphite, N₂ molecules and trigonal Se.", "No lower state came from starting with parallel spins."]}, "run_times": {"relaxation_and_ground_state": ["The learned potential PET-MAD, first guess at the structure, which DFT may not use (16 atoms): 9 s on 4 vCPUs (AMD EPYC).", "r²SCAN single point, 2 runs (16 atoms): 10 s (5×5×5 k-mesh, light settings) and 17 s (3×3×3 k-mesh, spin-polarised) on 4 vCPUs (AMD EPYC).", "r²SCAN single point, 3 runs (16 atoms): from 9 s (5×5×5 k-mesh, spin-polarised, light settings) to 20 s (9×9×9 k-mesh) on 16 vCPUs, summing to 43 s.", "r²SCAN relaxation (16 atoms, 5×5×5 k-mesh, 5 steps): 11 s on 16 vCPUs (AMD EPYC).", "r²SCAN single point with band energies (16 atoms, 162 k-points, bands at 101 k-points): 15 s on 16 vCPUs (AMD EPYC).", "Together these used 21 vCPU-minutes."]}}